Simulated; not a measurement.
{"formula": "Ti3Ni2Pd3", "space_group": "Immm", "property": "orbital make-up of the electronic states", "method": {"name": "r²SCAN, with Löwdin's projections of the states", "program": "our DFT code", "known_error": "In our tests on 61 crystals, our DFT code and VASP agreed within 0.05 eV on a centre and 1 point on a share nine times in ten, but another choice of orbitals often changes a share by 10 to 60% of itself, and typically moves a centre by 0.1 eV, or by 0.3 for an early metal's d and 0.7 for a metal's p."}, "notes": ["Our DFT code projects the states on free atoms' orbitals, made orthogonal by Löwdin's method, and our own script averages over energy, so counts and shares are approximate.", "A shell's centre is the mean energy of the middle 80% of its filled states, over all its element's atoms, and its marks are the means around their 10% and 90% points. Its count includes its share of the bonds, so a formally empty shell has one too.", "Energies are from the Fermi level, and states are counted down to −12 eV, or −17 for Ti 3d. A shell may have gaps between its marks, so its centre is a mean and needn't be a level. Weight in a distant band can pull a mark far out, and the centre too.", "Densities of states are of both spins, and are converged to about 5%, except beside narrow peaks and in dips. Those at the Fermi level are averaged over about 0.1 eV, so beside a steep edge they take in its tail.", "The rest of the states lies in shells that aren't named, such as most elements' outer s, or in no orbital, as between the atoms. Most metals' empty p shells aren't projected on, so their neighbours' counts and shares take in part of that weight.", "The remaining notes are on the crystal's structure and ground state.", "r²SCAN can give a metal moments that are too large, or that the real one lacks, and can choose the wrong order."], "caution": "The crystal's structure or ground state is in some doubt; see the notes after the results.", "structure": {"cell": {"a": 3.689, "b": 3.871, "c": 15.767}, "sites": [["Ti", "2a", 0, 0, 0], ["Ti", "4j", 0.5, 0, 0.3569], ["Ni", "4i", 0, 0, 0.2509], ["Pd", "2c", 0.5, 0.5, 0], ["Pd", "4j", 0.5, 0, 0.1288]], "relaxed_in": "r²SCAN", "starting_structure": "a calculated one from the Alexandria database"}, "values": {"filled_shells": {"Ti 3d": {"electrons_per_atom": 2.8, "centre_eV": -2.19, "lower_mark_eV": -4.9, "upper_mark_eV": -0.2}, "Ni 3d": {"electrons_per_atom": 8.8, "centre_eV": -2.1, "lower_mark_eV": -3.8, "upper_mark_eV": -1.1}, "Pd 4d": {"electrons_per_atom": 9.2, "centre_eV": -3.95, "lower_mark_eV": -5.2, "upper_mark_eV": -2.0}}, "states_at_the_fermi_level_per_eV_per_atom": 0.71, "mean_states_per_eV_per_atom_in_ranges_from_the_fermi_level": {"−1.5 to 0 eV": 0.85, "−0.3 to 0 eV": 0.81, "0 to 0.3 eV": 0.73, "0 to 1.5 eV": 1.0}, "shares_at_the_fermi_level_percent": {"Ti 3d": 55, "Ni 3d": 17, "Pd 4d": 11, "the rest": 17}, "states_at_the_fermi_level_per_eV_per_atom_of_its_element": {"Ti 3d": 1.04, "Ni 3d": 0.49, "Pd 4d": 0.21}}, "ground_state": {"method": "r²SCAN", "program": "our DFT code", "energy_above_hull_meV_per_atom": 61, "magnetic_order": "antiferromagnetic", "kind_of_order_is_decided_in_this_method": false}, "notes_on_the_results": {"notes": ["Within 1.5 eV of the Fermi level the density of states, per eV and atom and averaged over about 0.1 eV, is highest (1.62) at the lower end of that range. Within 1.5 eV of the Fermi level it is lowest (0.58) at −0.95 eV.", "The remaining notes are on the crystal's structure and ground state.", "The magnetic order is undecided, since the lowest states are too close to rank with confidence."]}, "run_times": {"this_property": ["Our DFT code, r²SCAN single point with density of states (16 atoms, 500 k-points, 2,916-point k-mesh for the density of states, spin-polarised): 3.7 min on 16 vCPUs (AMD EPYC)."]}}